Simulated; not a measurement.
{"material": "amorphous Ti₀.₇Si₀.₃O₁.₂₂N₀.₅₂ on Ge", "family": "amorphous insulators on silicon, germanium and other cubic channels", "design": {"channel": "Ge", "host": "Ti", "guest": "Si", "share": 0.3, "nitrogen": 0.3}, "what": "one periodic stack of amorphous Ti₀.₇Si₀.₃O₁.₂₂N₀.₅₂ and Ge(001), with two interfaces", "formula": "Ti35Ge88N30O71Si15", "method": "A stack is periodic, with two abrupt interfaces on Ge(001), and has no native oxide, interlayer, hydrogen or fixed charge. The insulator has just enough extra anions to take the electrons of the faces' cut bonds. The insulator was melted and quenched between the faces by the learned potential PET-MAD, with every mass set to 25 u, under restraints that keep the channel whole, its back bonds free of anions, the anions apart and the film unpolarised. Then r²SCAN relaxed it for up to about eight steps at one k-point, with the channel's inner planes held, and lined up the two sides by the potentials at their atoms. The insulator's edges are medians over 6 cells of the glass alone, which PET-MAD quenched and r²SCAN relaxed. They are from PBE0 with 1/ε∞ of exact exchange, in one snapshot of PET-MAD's zero-point and 300 K vibrations. The channel's edges are HSE06's at r²SCAN's lattice, with the valence edge raised as spin–orbit coupling raises r²SCAN's. The code is our DFT code, but for the channel's lattice and spin–orbit shift and the glass's ε∞, which are VASP's.", "check_against_measurements": {"summary": "This method failed its check, against internal photoemission from one group on 12 channels and photoemission from seven groups on silicon. Between channels, a change in the insulator's conduction edge over the channel's valence edge was 0.68 eV off (root mean square), where 0.5 was allowed and predicting no change gives 0.70. A change of insulator was 0.69 eV off for electrons, against 0.64, and 0.87 for holes, against 0.92. Without silica, both were about twice as far off as predicting no change. Against internal photoemission, the conduction edges of insulators other than silica lay 0.5 eV too low on silicon, on average, and 0.5 eV too high on germanium. Barriers for holes were 0.7 eV too high on average, and Al₂O₃'s and HfO₂'s on silicon 0.9 to 2.3 eV too high. Nine of the alloy channels weren't compared, SiGe among them. The channel's gap, which the barrier for electrons subtracts, is unchecked, as are the density, the permittivity and the bonds.", "properties": {}}, "caveats": ["The potential feels no long-range field, and it sets where the ions near the interface end up, and so the interface's dipole. Melting eight pairs again in r²SCAN moved their mean barriers by up to 0.7 eV, and the standard errors leave that out.", "A stack has a gap if r²SCAN gives it over 0.3 eV at its one k-point. The others are averaged in, and the mean is unsound if they are the majority.", "By our own rule, a cell is partly crystallised if its cations' strongest Bragg peak is over half a perfect crystal's. Glassy ones have 0.15 to 0.4 of it, and some lie between.", "The hybrid's gaps of these glasses can miss those of real films by about 2 eV either way. Silica's is 9.9 eV against a measured 8.9 (Afanas'ev and Stesmans, 2000)."], "this_stack": {"electron_barrier_ev": 1.844, "hole_barrier_ev": 1.453, "r2scan_gap_at_one_k_point_ev": 0.343}, "mean_of_all_stacks": {"electron_barrier_ev": 1.209, "hole_barrier_ev": 2.083, "percent_with_a_gap": 90.0}, "partly_crystallised": false, "strongest_bragg_peak_of_the_cations": 0.205, "mean_atom_of_the_channel_faces": {"bonds_to_insulator_anions": 1.812, "bonds_to_insulator_cations": 0.188, "bonds_along_the_face": 0.125, "share_with_under_four_bonds": 0.062}, "largest_force_left_ev_angstrom": 0.069, "quench_ps": 14.1, "structure_from_learned_potential": {"lattice_angstrom": [[11.361, 0.0, 0.0], [0.0, 11.361, 0.0], [0.0, 0.0, 31.842]], "sites_fractional": [["Ge", 0.0137, 0.0103, 0.4423], ["Ge", 0.2257, 0.2351, 0.4444], ["Ge", 0.0274, 0.5098, 0.4456], ["Ge", 0.2384, 0.6971, 0.4513], ["Ge", 0.5539, 0.0536, 0.4454], ["Ge", 0.7139, 0.2178, 0.4462], ["Ge", 0.5187, 0.5148, 0.4416], ["Ge", 0.7295, 0.733, 0.451], ["Ge", 0.1218, 0.3711, 0.3978], ["Ge", 0.3829, 0.1288, 0.4045], ["Ge", 0.1304, 0.8574, 0.4063], ["Ge", 0.3796, 0.6254, 0.3988], ["Ge", 0.6253, 0.3682, 0.4001], ["Ge", 0.871, 0.1258, 0.4024], ["Ge", 0.6269, 0.881, 0.4052], ["Ge", 0.8822, 0.6335, 0.4033], ["Ge", 0.9944, 0.2478, 0.3561], ["Ge", 0.2536, 0.9942, 0.3613], ["Ge", 0.0032, 0.7516, 0.3571], ["Ge", 0.2514, 0.4989, 0.3564], ["Ge", 0.4977, 0.2501, 0.3561], ["Ge", 0.7523, 0.9979, 0.3576], ["Ge", 0.5024, 0.7562, 0.3576], ["Ge", 0.7558, 0.5008, 0.3589], ["Ge", 0.125, 0.125, 0.3122], ["Ge", 0.375, 0.375, 0.3122], ["Ge", 0.125, 0.625, 0.3122], ["Ge", 0.375, 0.875, 0.3122], ["Ge", 0.625, 0.125, 0.3122], ["Ge", 0.875, 0.375, 0.3122], ["Ge", 0.625, 0.625, 0.3122], ["Ge", 0.875, 0.875, 0.3122], ["Ge", 0.0, 0.0, 0.2676], ["Ge", 0.25, 0.25, 0.2676], ["Ge", 0.0, 0.5, 0.2676], ["Ge", 0.25, 0.75, 0.2676], ["Ge", 0.5, 0.0, 0.2676], ["Ge", 0.75, 0.25, 0.2676], ["Ge", 0.5, 0.5, 0.2676], ["Ge", 0.75, 0.75, 0.2676], ["Ge", 0.125, 0.375, 0.223], ["Ge", 0.375, 0.125, 0.223], ["Ge", 0.125, 0.875, 0.223], ["Ge", 0.375, 0.625, 0.223], ["Ge", 0.625, 0.375, 0.223], ["Ge", 0.875, 0.125, 0.223], ["Ge", 0.625, 0.875, 0.223], ["Ge", 0.875, 0.625, 0.223], ["Ge", 0.0, 0.25, 0.1784], ["Ge", 0.25, 0.0, 0.1784], ["Ge", 0.0, 0.75, 0.1784], ["Ge", 0.25, 0.5, 0.1784], ["Ge", 0.5, 0.25, 0.1784], ["Ge", 0.75, 0.0, 0.1784], ["Ge", 0.5, 0.75, 0.1784], ["Ge", 0.75, 0.5, 0.1784], ["Ge", 0.125, 0.125, 0.1338], ["Ge", 0.375, 0.375, 0.1338], ["Ge", 0.125, 0.625, 0.1338], ["Ge", 0.375, 0.875, 0.1338], ["Ge", 0.625, 0.125, 0.1338], ["Ge", 0.875, 0.375, 0.1338], ["Ge", 0.625, 0.625, 0.1338], ["Ge", 0.875, 0.875, 0.1338], ["Ge", 0.0043, 0.9989, 0.0891], ["Ge", 0.249, 0.2513, 0.0899], ["Ge", 0.0048, 0.4999, 0.0877], ["Ge", 0.2499, 0.7479, 0.0856], ["Ge", 0.4988, 0.0055, 0.088], ["Ge", 0.7499, 0.2479, 0.0877], ["Ge", 0.5017, 0.5046, 0.0869], ["Ge", 0.7489, 0.7492, 0.0887], ["Ge", 0.1406, 0.3817, 0.0432], ["Ge", 0.3727, 0.1352, 0.0441], ["Ge", 0.1206, 0.8751, 0.0413], ["Ge", 0.3759, 0.6243, 0.038], ["Ge", 0.6311, 0.3806, 0.0431], ["Ge", 0.8858, 0.1263, 0.0446], ["Ge", 0.6209, 0.874, 0.0448], ["Ge", 0.8772, 0.6264, 0.045], ["Ge", 0.999, 0.2716, 0.9994], ["Ge", 0.2619, 0.9948, 0.9999], ["Ge", 0.9781, 0.7631, 0.9961], ["Ge", 0.2648, 0.4889, 0.9892], ["Ge", 0.4756, 0.2865, 0.9998], ["Ge", 0.7798, 0.9701, 0.0056], ["Ge", 0.4795, 0.7818, 0.9953], ["Ge", 0.7774, 0.4869, 0.9983], ["N", 0.041, 0.49, 0.8945], ["N", 0.8078, 0.7241, 0.5034], ["N", 0.2383, 0.0541, 0.9466], ["N", 0.5831, 0.6942, 0.6934], ["O", 0.6403, 0.7782, 0.7748], ["O", 0.4086, 0.7325, 0.7544], ["O", 0.2731, 0.6977, 0.5837], ["O", 0.3976, 0.5864, 0.9014], ["O", 0.3385, 0.3433, 0.8693], ["O", 0.9708, 0.2238, 0.5059], ["Ti", 0.7193, 0.8035, 0.8355], ["Ti", 0.8597, 0.9889, 0.918], ["O", 0.7934, 0.8735, 0.6785], ["O", 0.3178, 0.9748, 0.7393], ["Ti", 0.2373, 0.6931, 0.7632], ["O", 0.6445, 0.9364, 0.838], ["O", 0.335, 0.735, 0.4936], ["O", 0.7459, 0.6955, 0.588], ["Ti", 0.8888, 0.9905, 0.709], ["Si", 0.9779, 0.2638, 0.6976], ["Si", 0.8179, 0.2252, 0.8453], ["N", 0.8582, 0.8588, 0.9711], ["O", 0.3065, 0.3692, 0.7555], ["O", 0.9176, 0.4593, 0.4823], ["O", 0.0108, 0.7371, 0.6469], ["N", 0.3814, 0.3861, 0.9693], ["O", 0.187, 0.9281, 0.832], ["O", 0.5449, 0.938, 0.699], ["Ti", 0.5578, 0.175, 0.6108], ["N", 0.7753, 0.4892, 0.5483], ["O", 0.1353, 0.8251, 0.5239], ["Ti", 0.6604, 0.8434, 0.7136], ["Ti", 0.8662, 0.3306, 0.5311], ["O", 0.4137, 0.899, 0.5568], ["O", 0.2833, 0.3469, 0.6661], ["Si", 0.2359, 0.0633, 0.8418], ["O", 0.8725, 0.8059, 0.8152], ["N", 0.3621, 0.0361, 0.8678], ["O", 0.887, 0.3358, 0.6635], ["Ti", 0.3185, 0.2197, 0.6322], ["O", 0.2094, 0.2033, 0.593], ["O", 0.0297, 0.3566, 0.5638], ["O", 0.4005, 0.5826, 0.6472], ["O", 0.5709, 0.1878, 0.867], ["O", 0.3566, 0.8266, 0.672], ["O", 0.0615, 0.6749, 0.96], ["Si", 0.0117, 0.5959, 0.6474], ["Ti", 0.8907, 0.5542, 0.7425], ["N", 0.2523, 0.5877, 0.7211], ["O", 0.4954, 0.3371, 0.8075], ["Ti", 0.6137, 0.4142, 0.7621], ["N", 0.6606, 0.679, 0.8778], ["N", 0.6573, 0.2437, 0.6522], ["O", 0.2597, 0.6688, 0.82], ["O", 0.4846, 0.7463, 0.8324], ["Ti", 0.3069, 0.3178, 0.8104], ["O", 0.1399, 0.5382, 0.6373], ["N", 0.6936, 0.5657, 0.9578], ["O", 0.441, 0.2731, 0.5974], ["O", 0.4196, 0.4603, 0.4806], ["Ti", 0.1079, 0.0637, 0.6289], ["Si", 0.9513, 0.7959, 0.7727], ["O", 0.7167, 0.3263, 0.8322], ["N", 0.5386, 0.4103, 0.7101], ["O", 0.7422, 0.2815, 0.4955], ["Ti", 0.6314, 0.1276, 0.9223], ["O", 0.4631, 0.1141, 0.6509], ["N", 0.8185, 0.29, 0.5883], ["O", 0.9443, 0.5067, 0.7957], ["O", 0.0911, 0.7248, 0.8817], ["O", 0.8002, 0.3873, 0.9062], ["N", 0.1639, 0.5634, 0.4722], ["O", 0.0969, 0.9226, 0.5991], ["N", 0.8852, 0.8788, 0.5705], ["Ti", 0.3841, 0.9812, 0.6868], ["N", 0.6466, 0.5926, 0.4622], ["Ti", 0.4119, 0.6872, 0.6916], ["Si", 0.7861, 0.5588, 0.5955], ["Si", 0.5398, 0.9542, 0.5423], ["O", 0.972, 0.5509, 0.693], ["O", 0.2931, 0.4691, 0.5622], ["Si", 0.7596, 0.3391, 0.6354], ["O", 0.7946, 0.8715, 0.8902], ["O", 0.5594, 0.2178, 0.9599], ["N", 0.5647, 0.4184, 0.8887], ["Ti", 0.0322, 0.9386, 0.5399], ["Ti", 0.9762, 0.2778, 0.6088], ["N", 0.7115, 0.4839, 0.6343], ["Ti", 0.3784, 0.9631, 0.9221], ["O", 0.8661, 0.7117, 0.7438], ["Ti", 0.0248, 0.4309, 0.8368], ["N", 0.8965, 0.1634, 0.7229], ["N", 0.7405, 0.4972, 0.732], ["O", 0.0152, 0.0052, 0.9182], ["O", 0.2576, 0.0641, 0.6563], ["Ti", 0.5168, 0.0365, 0.849], ["O", 0.4203, 0.1638, 0.7255], ["O", 0.9717, 0.921, 0.75], ["N", 0.9858, 0.9999, 0.6609], ["N", 0.9059, 0.3967, 0.9795], ["O", 0.5521, 0.5608, 0.7845], ["Ti", 0.219, 0.4199, 0.7129], ["Ti", 0.2764, 0.4513, 0.5062], ["Si", 0.7735, 0.7957, 0.551], ["O", 0.1371, 0.1063, 0.4421], ["O", 0.5835, 0.0612, 0.5713], ["Ti", 0.1093, 0.2104, 0.5361], ["Si", 0.3722, 0.088, 0.7651], ["Ti", 0.2805, 0.5583, 0.6098], ["O", 0.3414, 0.8139, 0.8952], ["N", 0.2214, 0.2973, 0.497], ["Si", 0.5783, 0.3228, 0.8487], ["N", 0.2732, 0.1525, 0.7995], ["O", 0.1475, 0.1361, 0.873], ["Si", 0.521, 0.6988, 0.7858], ["Si", 0.1163, 0.1113, 0.9226], ["O", 0.1625, 0.3885, 0.8174], ["O", 0.8216, 0.1461, 0.8035], ["N", 0.5416, 0.0019, 0.9139], ["N", 0.6633, 0.2457, 0.7465], ["O", 0.0817, 0.7371, 0.7722], ["Ti", 0.6371, 0.5339, 0.6865], ["Ti", 0.9524, 0.3657, 0.9219], ["O", 0.9508, 0.9613, 0.4889], ["O", 0.1414, 0.0586, 0.5273], ["N", 0.0454, 0.2301, 0.9448], ["N", 0.8725, 0.6516, 0.9127], ["O", 0.512, 0.0018, 0.4949], ["Ti", 0.7855, 0.5568, 0.4986], ["O", 0.5479, 0.7623, 0.9445], ["O", 0.0036, 0.1326, 0.5852], ["O", 0.7543, 0.0586, 0.9585], ["Ti", 0.2869, 0.8042, 0.5425], ["O", 0.9247, 0.553, 0.6098], ["Si", 0.7745, 0.1477, 0.7548], ["Ti", 0.5571, 0.2431, 0.7026], ["Ti", 0.2191, 0.7834, 0.8564], ["O", 0.065, 0.3532, 0.7226], ["Ti", 0.7022, 0.5135, 0.9035], ["Ti", 0.7529, 0.7356, 0.929], ["Ti", 0.4099, 0.427, 0.909], ["Si", 0.0199, 0.6325, 0.9121], ["O", 0.4843, 0.0481, 0.793], ["O", 0.7942, 0.1346, 0.8858], ["O", 0.6471, 0.8595, 0.541], ["N", 0.3811, 0.8996, 0.9817], ["O", 0.9433, 0.2934, 0.8541], ["O", 0.0616, 0.2161, 0.659], ["Ti", 0.946, 0.8704, 0.6267], ["O", 0.7414, 0.0108, 0.7412], ["Ti", 0.489, 0.7097, 0.8903]]}, "structure_after_r2scan": {"lattice_angstrom": [[11.361, 0.0, 0.0], [0.0, 11.361, 0.0], [0.0, 0.0, 31.842]], "sites_fractional": [["Ge", 0.0089, 0.0111, 0.441], ["Ge", 0.2195, 0.2357, 0.4464], ["Ge", 0.0203, 0.5118, 0.4473], ["Ge", 0.2339, 0.6956, 0.4534], ["Ge", 0.5495, 0.0541, 0.4461], ["Ge", 0.7073, 0.2184, 0.4475], ["Ge", 0.5113, 0.5144, 0.4423], ["Ge", 0.7221, 0.7313, 0.4509], ["Ge", 0.117, 0.3729, 0.399], ["Ge", 0.3789, 0.1307, 0.4053], ["Ge", 0.1302, 0.858, 0.4059], ["Ge", 0.3733, 0.6252, 0.3984], ["Ge", 0.623, 0.3694, 0.3996], ["Ge", 0.8654, 0.1288, 0.4018], ["Ge", 0.6228, 0.8826, 0.4048], ["Ge", 0.8782, 0.634, 0.4035], ["Ge", 0.9939, 0.2473, 0.3567], ["Ge", 0.2535, 0.9954, 0.3616], ["Ge", 0.0021, 0.7504, 0.3572], ["Ge", 0.248, 0.4971, 0.3564], ["Ge", 0.4962, 0.2493, 0.3561], ["Ge", 0.7504, 0.9973, 0.3572], ["Ge", 0.5007, 0.7544, 0.3582], ["Ge", 0.7548, 0.5006, 0.3593], ["Ge", 0.125, 0.125, 0.3122], ["Ge", 0.375, 0.375, 0.3122], ["Ge", 0.125, 0.625, 0.3122], ["Ge", 0.375, 0.875, 0.3122], ["Ge", 0.625, 0.125, 0.3122], ["Ge", 0.875, 0.375, 0.3122], ["Ge", 0.625, 0.625, 0.3122], ["Ge", 0.875, 0.875, 0.3122], ["Ge", 0.0, 0.0, 0.2676], ["Ge", 0.25, 0.25, 0.2676], ["Ge", 0.0, 0.5, 0.2676], ["Ge", 0.25, 0.75, 0.2676], ["Ge", 0.5, 0.0, 0.2676], ["Ge", 0.75, 0.25, 0.2676], ["Ge", 0.5, 0.5, 0.2676], ["Ge", 0.75, 0.75, 0.2676], ["Ge", 0.125, 0.375, 0.223], ["Ge", 0.375, 0.125, 0.223], ["Ge", 0.125, 0.875, 0.223], ["Ge", 0.375, 0.625, 0.223], ["Ge", 0.625, 0.375, 0.223], ["Ge", 0.875, 0.125, 0.223], ["Ge", 0.625, 0.875, 0.223], ["Ge", 0.875, 0.625, 0.223], ["Ge", 0.0, 0.25, 0.1784], ["Ge", 0.25, 0.0, 0.1784], ["Ge", 0.0, 0.75, 0.1784], ["Ge", 0.25, 0.5, 0.1784], ["Ge", 0.5, 0.25, 0.1784], ["Ge", 0.75, 0.0, 0.1784], ["Ge", 0.5, 0.75, 0.1784], ["Ge", 0.75, 0.5, 0.1784], ["Ge", 0.125, 0.125, 0.1338], ["Ge", 0.375, 0.375, 0.1338], ["Ge", 0.125, 0.625, 0.1338], ["Ge", 0.375, 0.875, 0.1338], ["Ge", 0.625, 0.125, 0.1338], ["Ge", 0.875, 0.375, 0.1338], ["Ge", 0.625, 0.625, 0.1338], ["Ge", 0.875, 0.875, 0.1338], ["Ge", 0.003, 0.9989, 0.0896], ["Ge", 0.2505, 0.2508, 0.0904], ["Ge", 0.0004, 0.5024, 0.0891], ["Ge", 0.2464, 0.7515, 0.087], ["Ge", 0.4975, 0.0051, 0.089], ["Ge", 0.7486, 0.2477, 0.0887], ["Ge", 0.502, 0.5014, 0.0879], ["Ge", 0.7481, 0.7492, 0.0892], ["Ge", 0.1236, 0.3722, 0.0453], ["Ge", 0.3694, 0.1296, 0.0446], ["Ge", 0.1155, 0.8733, 0.0413], ["Ge", 0.3821, 0.6368, 0.0414], ["Ge", 0.6285, 0.3769, 0.0439], ["Ge", 0.8806, 0.1234, 0.0452], ["Ge", 0.6204, 0.8757, 0.0456], ["Ge", 0.8714, 0.6231, 0.0451], ["Ge", 0.9866, 0.2659, 0.999], ["Ge", 0.2559, 0.9927, 0.0013], ["Ge", 0.9729, 0.7575, 0.9974], ["Ge", 0.2832, 0.4723, 0.0081], ["Ge", 0.4749, 0.2789, 0.0023], ["Ge", 0.7781, 0.9676, 0.0058], ["Ge", 0.4797, 0.7889, 0.9961], ["Ge", 0.7701, 0.4838, 0.9993], ["N", 0.0291, 0.4867, 0.8952], ["N", 0.797, 0.7195, 0.5035], ["N", 0.2291, 0.0527, 0.9486], ["N", 0.5612, 0.6872, 0.6969], ["O", 0.624, 0.7725, 0.7784], ["O", 0.3924, 0.728, 0.7574], ["O", 0.2591, 0.7022, 0.5851], ["O", 0.3848, 0.584, 0.9076], ["O", 0.3276, 0.3441, 0.8727], ["O", 0.9589, 0.2221, 0.5067], ["Ti", 0.7079, 0.7983, 0.837], ["Ti", 0.8513, 0.9897, 0.9166], ["O", 0.7639, 0.8635, 0.6847], ["O", 0.3008, 0.9722, 0.7416], ["Ti", 0.2227, 0.6905, 0.7657], ["O", 0.6295, 0.9302, 0.8414], ["O", 0.3339, 0.7276, 0.4951], ["O", 0.7347, 0.6961, 0.5881], ["Ti", 0.8654, 0.9816, 0.7076], ["Si", 0.958, 0.2599, 0.6993], ["Si", 0.8079, 0.2221, 0.8452], ["N", 0.8514, 0.8512, 0.9734], ["O", 0.2945, 0.363, 0.7579], ["O", 0.9116, 0.4592, 0.4837], ["O", 0.0087, 0.7322, 0.6487], ["N", 0.3756, 0.385, 0.9747], ["O", 0.1741, 0.9246, 0.8338], ["O", 0.5204, 0.9347, 0.7014], ["Ti", 0.5374, 0.1693, 0.6121], ["N", 0.7636, 0.4897, 0.5488], ["O", 0.1344, 0.8254, 0.5208], ["Ti", 0.6361, 0.8402, 0.7176], ["Ti", 0.8566, 0.3315, 0.5331], ["O", 0.4085, 0.8975, 0.5571], ["O", 0.2662, 0.3395, 0.6705], ["Si", 0.2246, 0.0591, 0.8429], ["O", 0.8601, 0.8049, 0.8166], ["N", 0.3514, 0.0304, 0.8688], ["O", 0.8677, 0.3321, 0.6648], ["Ti", 0.3011, 0.2147, 0.6354], ["O", 0.1919, 0.2026, 0.5957], ["O", 0.0145, 0.3565, 0.5645], ["O", 0.3801, 0.5763, 0.6487], ["O", 0.5598, 0.1833, 0.8685], ["O", 0.3312, 0.8176, 0.6756], ["O", 0.0542, 0.6643, 0.962], ["Si", 0.9999, 0.5914, 0.648], ["Ti", 0.8777, 0.5466, 0.7429], ["N", 0.2355, 0.5811, 0.7243], ["O", 0.4821, 0.3323, 0.8101], ["Ti", 0.5988, 0.4138, 0.7636], ["N", 0.6505, 0.6766, 0.8797], ["N", 0.6378, 0.2425, 0.6531], ["O", 0.2442, 0.6644, 0.8227], ["O", 0.4672, 0.739, 0.8355], ["Ti", 0.2975, 0.315, 0.8124], ["O", 0.1257, 0.5306, 0.6364], ["N", 0.6781, 0.5591, 0.9604], ["O", 0.4227, 0.2722, 0.6012], ["O", 0.4117, 0.4565, 0.4802], ["Ti", 0.0897, 0.0657, 0.631], ["Si", 0.9368, 0.7922, 0.7734], ["O", 0.7056, 0.3228, 0.8341], ["N", 0.5221, 0.4107, 0.7123], ["O", 0.7327, 0.2866, 0.4955], ["Ti", 0.6222, 0.1232, 0.9231], ["O", 0.4429, 0.1, 0.6494], ["N", 0.8046, 0.2914, 0.5894], ["O", 0.9332, 0.5026, 0.7965], ["O", 0.0761, 0.7239, 0.8843], ["O", 0.7876, 0.383, 0.9081], ["N", 0.1573, 0.5634, 0.4735], ["O", 0.092, 0.9246, 0.5974], ["N", 0.8829, 0.8725, 0.5677], ["Ti", 0.3637, 0.9725, 0.6884], ["N", 0.6355, 0.5949, 0.4626], ["Ti", 0.3918, 0.6787, 0.6939], ["Si", 0.7716, 0.5591, 0.5965], ["Si", 0.5328, 0.955, 0.5418], ["O", 0.9585, 0.5456, 0.6932], ["O", 0.2831, 0.4708, 0.5622], ["Si", 0.7415, 0.338, 0.6363], ["O", 0.7859, 0.8657, 0.8922], ["O", 0.5543, 0.2202, 0.96], ["N", 0.5539, 0.416, 0.8901], ["Ti", 0.0255, 0.934, 0.5366], ["Ti", 0.9612, 0.2784, 0.6105], ["N", 0.6962, 0.4838, 0.6348], ["Ti", 0.3671, 0.9606, 0.9228], ["O", 0.8543, 0.7023, 0.7463], ["Ti", 0.0138, 0.428, 0.8373], ["N", 0.8765, 0.1561, 0.7223], ["N", 0.7247, 0.4948, 0.7335], ["O", 0.0069, 0.0005, 0.9203], ["O", 0.2356, 0.0623, 0.6594], ["Ti", 0.505, 0.0333, 0.8482], ["O", 0.405, 0.1611, 0.7255], ["O", 0.9509, 0.9152, 0.7487], ["N", 0.964, 0.991, 0.6586], ["N", 0.898, 0.3937, 0.9806], ["O", 0.5357, 0.5557, 0.7881], ["Ti", 0.2023, 0.4139, 0.7162], ["Ti", 0.2695, 0.4511, 0.5067], ["Si", 0.7652, 0.7933, 0.5505], ["O", 0.129, 0.1098, 0.442], ["O", 0.5728, 0.0668, 0.5693], ["Ti", 0.0941, 0.2111, 0.5376], ["Si", 0.3579, 0.0866, 0.7656], ["Ti", 0.2656, 0.5598, 0.6098], ["O", 0.3293, 0.809, 0.8977], ["N", 0.2098, 0.2987, 0.4987], ["Si", 0.5674, 0.3186, 0.8504], ["N", 0.2622, 0.15, 0.8013], ["O", 0.1383, 0.1326, 0.8746], ["Si", 0.5042, 0.6933, 0.7886], ["Si", 0.107, 0.1077, 0.924], ["O", 0.1531, 0.3864, 0.82], ["O", 0.8099, 0.1436, 0.8036], ["N", 0.5304, 0.9994, 0.9168], ["N", 0.6473, 0.2438, 0.7481], ["O", 0.0689, 0.7384, 0.7751], ["Ti", 0.6214, 0.5317, 0.6877], ["Ti", 0.9401, 0.3636, 0.9222], ["O", 0.9431, 0.9572, 0.4863], ["O", 0.1279, 0.0594, 0.5281], ["N", 0.0335, 0.2264, 0.9454], ["N", 0.8596, 0.6428, 0.9174], ["O", 0.5018, 0.9974, 0.494], ["Ti", 0.7766, 0.5531, 0.4988], ["O", 0.5456, 0.7595, 0.9462], ["O", 0.9879, 0.1352, 0.5868], ["O", 0.7488, 0.055, 0.9588], ["Ti", 0.2825, 0.8025, 0.5427], ["O", 0.9099, 0.5538, 0.6108], ["Si", 0.7581, 0.1433, 0.7552], ["Ti", 0.5427, 0.2429, 0.7044], ["Ti", 0.2055, 0.7804, 0.8586], ["O", 0.0452, 0.348, 0.7251], ["Ti", 0.6919, 0.5127, 0.906], ["Ti", 0.7448, 0.7366, 0.9311], ["Ti", 0.4025, 0.4251, 0.9116], ["Si", 0.0071, 0.6283, 0.9138], ["O", 0.472, 0.0464, 0.793], ["O", 0.786, 0.13, 0.8857], ["O", 0.6419, 0.863, 0.5411], ["N", 0.3709, 0.8945, 0.9826], ["O", 0.9322, 0.2909, 0.8551], ["O", 0.0428, 0.2134, 0.6608], ["Ti", 0.9571, 0.8625, 0.6218], ["O", 0.7209, 0.0077, 0.7432], ["Ti", 0.4774, 0.7056, 0.8925]]}, "definitions": "The barrier for holes is the channel's valence edge less the insulator's, and that for electrons is the insulator's conduction edge less the channel's. By our own rule, the glass's valence edge passes over one filled level for every 20 anions, which in oxides usually puts it 0.2 to 0.7 eV under the highest, and with nitrogen can put it further. Its conduction edge passes over up to as many empty levels that are spread over fewer than ten atoms.", "run_times": ["r²SCAN and HSE06 on the channel's crystal in our DFT code (8 atoms): 44 s on 16 vCPUs (Intel Xeon).", "melt, quench and vibrations of the glass with PET-MAD, 6 runs (110 atoms): 1,357 to 1,511 s each on 4 vCPUs (Intel Xeon).", "r²SCAN relaxation of the glass in our DFT code, 6 runs (110 atoms): 198 to 431 s each on 16 vCPUs (AMD EPYC, Intel Xeon).", "levels of the glass in our DFT code, once with HSE06 and twice with dielectric-dependent PBE0, 6 runs (110 atoms): 346 to 658 s each on 16 vCPUs (AMD EPYC, Intel Xeon).", "melt and quench of the insulator on the channel with PET-MAD, 10 runs (239 atoms): 668 to 1,342 s each on 16 vCPUs (AMD EPYC, Intel Xeon).", "r²SCAN relaxation of the stack in our DFT code, 10 runs (239 atoms): 258 to 755 s each on 16 vCPUs (AMD EPYC, Intel Xeon)."]}